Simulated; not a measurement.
{"formula": "Y3Au7Sn3", "space_group": "P6_3/m", "property": "Mössbauer parameters", "of": {"nucleus": "119Sn"}, "method": {"name": "r²SCAN", "program": "dft", "known_error": "In our tests its isomer shifts missed 27 measured ones by 0.12 mm/s on average, and its splittings were typically a quarter off, and too large for tin(II)."}, "notes": ["The parameters are for atoms at rest. Velocities are for the γ ray of 23.87 keV. The splitting has the sign of eQVzz, for the excited level's tabulated quadrupole moment Q of −132 mb (Stone, IAEA, INDC(NDS)-0833, 2021). A site's number counts its element's sites in the structure's order.", "The isomer shift is against CaSnO₃ or SnO₂, from the density at the nucleus by a straight line that is fitted to the measured shifts of 27 sites. How well it ranks similar crystals hasn't been tested.", "Spin–orbit coupling is left out, which can move the gradients at and beside Au and Sn. In our tests it moved some heavy elements' by next to nothing, and Bi's in Bi₂Se₃ by over half."], "values": {"sites": {"Sn1": {"isomer_shift_mm_per_s": 1.77, "quadrupole_splitting_mm_per_s": 1.07, "Vzz_1e21_V_per_m2": -12.9, "asymmetry": 0, "Vzz_axis": "along c"}, "Sn2": {"isomer_shift_mm_per_s": 1.81, "quadrupole_splitting_mm_per_s": 0.08, "Vzz_1e21_V_per_m2": -1.0, "asymmetry": 0, "Vzz_axis": "along c (towards a neighbouring Au)"}}, "mean_isomer_shift_mm_per_s": 1.8}, "structure": {"cell": {"a": 8.191, "c": 9.514}, "sites": [["Y", "6h", 0.3215, 0.0207, 0.25], ["Au", "2c", "1/3", "2/3", 0.25], ["Au", "12i", 0.015, 0.6669, 0.0976], ["Sn", "2b", 0, 0, 0], ["Sn", "4f", "1/3", "2/3", 0.5409]], "relaxed_in": "r²SCAN", "starting_structure": "a measured one from the Crystallography Open Database"}, "ground_state": {"method": "r²SCAN", "program": "dft", "energy_above_hull_meV_per_atom": 11, "magnetic_order": "none"}, "notes_on_the_results": {"notes": ["At Sn2, a coarser mesh of k-points changes the quadrupole splitting by 0.02 mm/s.", "By Löwdin's projections, Sn1's valence shell holds 1.50 s and 3.23 p electrons, of which the p orbital along the axis of Vzz holds 1.15 electrons, and the two across it 1.04 each on average; Sn2's valence shell holds 1.51 s and 3.18 p electrons, of which the p orbital along the axis of Vzz holds 1.03 electrons, and the two across it 1.08 each on average. These counts move charge from anions to cations, so they compare only between sites with like neighbours, and to about 0.03 electron. In our tests an imbalance of under 0.2 electron followed the gradient poorly. In a few test crystals an s electron was worth about +3.6 mm/s of shift, and a p electron −0.4."]}, "run_times": {"this_property": ["r²SCAN single point with electric field gradients, 2 runs (26 atoms): 15 s (5×5×5 k-mesh) and 26 s (294 k-points) on 16 vCPUs (AMD EPYC).", "r²SCAN single point (26 atoms, 6×6×6 k-mesh): 41 s on 16 vCPUs (AMD EPYC).", "Together these used 22 vCPU-minutes."]}}